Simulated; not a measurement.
{"formula": "MgPd12Al3", "space_group": "P4/mmm", "property": "orbital make-up of the electronic states", "method": {"name": "r²SCAN, with Löwdin's projections of the states", "program": "our DFT code", "known_error": "In our tests on 61 crystals, our DFT code and VASP agreed within 0.05 eV on a centre and 1 point on a share nine times in ten, but another choice of orbitals often changes a share by 10 to 60% of itself, and typically moves a centre by 0.1 eV, or by 0.3 for an early metal's d and 0.7 for a metal's p."}, "notes": ["Our DFT code projects the states on free atoms' orbitals, made orthogonal by Löwdin's method, and our own script averages over energy, so counts and shares are approximate.", "A shell's centre is the mean energy of the middle 80% of its filled states, over all its element's atoms, and its marks are the means around their 10% and 90% points. Its count includes its share of the bonds, so a formally empty shell has one too.", "Energies are from the Fermi level, and states are counted down to −12 eV, or −17 for Al 3p. A shell may have gaps between its marks, so its centre is a mean and needn't be a level. Weight in a distant band can pull a mark far out, and the centre too.", "Densities of states are of both spins, and are converged to about 5%, except beside narrow peaks and in dips. Those at the Fermi level are averaged over about 0.1 eV, so beside a steep edge they take in its tail.", "The rest of the states lies in shells that aren't named, such as most elements' outer s, or in no orbital, as between the atoms. Most metals' empty p shells aren't projected on, so their neighbours' counts and shares take in part of that weight."], "values": {"filled_shells": {"Pd 4d": {"electrons_per_atom": 9.3, "centre_eV": -2.76, "lower_mark_eV": -4.7, "upper_mark_eV": -0.8}, "Al 3p": {"electrons_per_atom": 1.9, "centre_eV": -3.89, "lower_mark_eV": -5.9, "upper_mark_eV": -1.2}}, "states_at_the_fermi_level_per_eV_per_atom": 0.78, "mean_states_per_eV_per_atom_in_ranges_from_the_fermi_level": {"−1.5 to 0 eV": 1.18, "−0.3 to 0 eV": 1.07, "0 to 0.3 eV": 0.56, "0 to 1.5 eV": 0.26}, "shares_at_the_fermi_level_percent": {"Pd 4d": 79, "Al 3p": 3, "the rest": 18}, "states_at_the_fermi_level_per_eV_per_atom_of_its_element": {"Pd 4d": 0.82, "Al 3p": 0.13}}, "structure": {"cell": {"a": 3.897, "c": 15.465}, "sites": [["Mg", "1a", 0, 0, 0], ["Pd", "1c", 0.5, 0.5, 0], ["Pd", "1d", 0.5, 0.5, 0.5], ["Pd", "2h", 0.5, 0.5, 0.2529], ["Pd", "4i", 0, 0.5, 0.1302], ["Pd", "4i", 0, 0.5, 0.3762], ["Al", "1b", 0, 0, 0.5], ["Al", "2g", 0, 0, 0.2515]], "relaxed_in": "r²SCAN", "starting_structure": "a calculated one from the Alexandria database"}, "ground_state": {"method": "r²SCAN", "program": "our DFT code", "energy_above_hull_meV_per_atom": 40, "magnetic_order": "none"}, "notes_on_the_results": {"notes": ["Within 1.5 eV of the Fermi level the density of states, per eV and atom and averaged over about 0.1 eV, is highest (2.13) at the lower end of that range. Within 1.5 eV of the Fermi level it is lowest (0.16) at +0.75 eV."]}, "run_times": {"this_property": ["Our DFT code, r²SCAN single point with density of states (16 atoms, 243 k-points, 1,445-point k-mesh for the density of states): 25 s on 16 vCPUs (AMD EPYC)."]}}